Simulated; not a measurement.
{"property": "capture of carriers at a defect's level", "host": "SiGe, ordered as zinc blende (the real alloy is random)", "formula": "SiGe", "space_group": "F-43m", "defect": "Sb on a site of Si next to an interstitial H", "symbol": "Sb_Si–H_i", "level": "(+2/+1)", "series": ["Capture at the levels of Sb_Si–H_i in SiGe, ordered as zinc blende (the real alloy is random)", "Capture at the (+2/+1) level of Sb_Si in SiGe, ordered as zinc blende (the real alloy is random), alone and with a neighbouring defect", "Capture at the (+2/+1) level of H_i in SiGe, ordered as zinc blende (the real alloy is random), alone and with a neighbouring defect"], "method": "Every value is calculated by DFT, and not measured, in our plane-wave PAW DFT code. Each is under its method's name: the screened hybrid HSE06; DD-r²SCAN, which is r²SCAN with a share of 1/ε∞ = 0.081 of unscreened exact exchange; the middle-range hybrid HISS; or plain r²SCAN, whose gap is too narrow. The cell has 216 sites, on r²SCAN's lattice, with a shifted 2×2×2 k-mesh and smooth cutoffs centred on 480 eV (HSE06 and HISS) and 510 eV (DD-r²SCAN and r²SCAN). The defect's runs and the band edges take large frozen cores for Ge. Each charge's start came from a search of many sites, shapes and spins in r²SCAN and HSE06, on an earlier build. HSE06 relaxed those starts. To find two states that a downhill path joins, one charge's structure is then given the other charge and relaxed. Each method relaxed both states at those spins, and followed each along the line through the minima, with closed shells kept unpolarised. Lower electronic states were searched for at both minima's structures, and not at the other points. The points take a looser SCF tolerance than the default, which moved a test's energy by under 0.2 meV. Where the carrier leaves its orbital on the defect, the difference of the two curves is extended as a straight line. Levels have Kumagai and Oba's correction (Phys. Rev. B 89, 195205), and count from that method's own band edges. Cross-sections follow Alkauskas, Yan and Van de Walle (Phys. Rev. B 90, 075202), on each method's anharmonic curves. All take HSE06's electron–phonon coupling with the bands within 26 meV of the edge, uncorrected for the cell's charge, and a point charge's Sommerfeld factor at HSE06's harmonic mean mass. That analysis is by our own code. There is no spin–orbit coupling, dispersion term, vibrational entropy or narrowing of the gap by vibrations.", "lab_check": {"result": "This kind missed most of the marks that were set before it was compared with measurements. Only its levels passed. The figures are HSE06's, mostly for Si, Ge and GaN, and no gate oxide or silicon nitride was checked.", "levels": "Passed in HSE06 and DD-r²SCAN, and missed in the other two. 55 of 57 were found, and missed by 0.13 eV on average (10% of the gap), and by up to 0.67. DD-r²SCAN's missed by 0.13, HISS's by 0.18 and r²SCAN's by 0.28. Differences within a host missed by 0.14 eV, which is 90% of their mean size, though those over 0.2 eV had the right sign in 93% of pairs. The only three in oxides (Ga₂O₃ and ZnO) were all about 0.4 eV too shallow (34 to 71% of their depth). HSE06's gaps of GaN and AlN are 8% too narrow, and the other hybrids' 5 to 16% too wide. Oxides' gaps may be further off.", "relaxation_energies": "Missed. 20 were too large by 0.17 eV on average (53% of the measured mean), as an offset and not a factor, and the other hybrids' were larger still. In GaN about 0.07 eV of that comes from how the measured ones are defined. Changes within a host were good to 28%, and those over 0.1 eV had the right sign in 96% of pairs. Ten phonon energies were 37% too low, largely as they leave out the ions beyond the cell.", "light": "Missed. All 16 energies were too low, by 0.45 eV on average (17%; DD-r²SCAN's missed by 12% and HISS's by 11%) and by up to 1.3 in ZnO, though changes over 0.2 eV within a host all had the right sign. Ten widths in GaN were within 11% on average, but their order was unreliable.", "cross_sections": "Missed badly. 30 of 44 got a value. The 16 that release under three times their relaxation energy were off by a median factor of 10, and by up to 10⁵. The other 14 were off by a median factor of about 6,000, and by up to 10¹⁰ or more, nearly all too low, as were all 7 at attractive centres.", "barriers": "Missed. The cross-sections' own had a value for only 11, which missed by 0.02 eV on average, or as much as their size. Of the 16 classical barriers on the curves, 8 were under 0.1 eV, and the rest were 0.12 to 2.3 eV. So a high barrier or a small cross-section here doesn't show that the real capture is slow."}, "known_error": "A random sample, of 69 levels of 25 defects, was repeated in HSE06 in a cell about twice as large, at one k-point. In gaps over 2 eV the levels moved by 0.3% of the gap on average, the relaxation energies by 1.5% of their mean and the barriers by 5% of theirs. In narrower gaps those were 1.3%, 7% and 27%, the last mostly in a few cases. Cross-sections typically moved under twofold, but at worst by over 10⁵ (in Ge). By the later, fuller set of those repeats, about one in nine distances between the minima, and one in seven Huang–Rhys factors, moved by 10% or more. Searching 26 crossings in all coordinates changed their barriers by about 20% of their mean, and lowered 5 by over 0.1 eV. In a small cell, VASP's HSE06 repeated 172 sums of the two relaxation energies to 0.3% of their mean in the wider gaps, and to 0.5% in the narrower. In one more it ended in another electronic state, and was 55% higher. A barrier that rests on an extended curve is rough. Searching 61 defects again, with three times the random moves, found a lower state at 7 of their 183 stable charges (4%).", "definitions": "Q is the mass-weighted distance along the straight line from the higher charge's minimum (x = 0) to the lower's (x = 1). A charge's relaxation energy is its energy at the other's structure above its own minimum. Its phonon energy is from the cell's curvature along Q about that minimum, and its Huang–Rhys factor counts the phonons in its relaxation. A barrier on the curves is the least classical energy at which the two states meet, with the carrier at its band's edge. Tunnelling or a crossing off the line can make a real activation energy far lower, and a repulsive centre's field adds to it. Marcus's is (released − λ)²/4λ, for the mean relaxation energy λ, where the two are within twofold. A capture is inverted if it releases more than the final charge's relaxation energy. Light's energies are vertical ones, between the level and that band's edge. They're given where they lie in the gap and both charges keep the carrier on the defect, and don't show that it glows. A width is at half height, for a Gaussian. It takes one vibration along the line for all those in the cell, and so is narrower than they would give wherever soft and stiff ones both take part. A cross-section is for direct capture by many phonons alone, into one final structure, and is the coefficient over √(3kT/m), with the density-of-states mass. It leaves out capture through excited or hydrogen-like states, other vibrations, Auger capture and light, so a real one can be far larger. The carrier is taken to be in its band, though many oxides trap holes by themselves. A host's atom between the sites, with an empty site beside it, has sometimes just swung aside by about 1 Å, with its bonds whole. A small v is a vacancy.", "notes_with_values_in_HSE06_unless_they_name_another_method": ["Some of these results are doubtful; see the notes after them."], "band_gap_eV": {"HSE06": 1.09, "DD-r²SCAN": 1.1, "HISS": 1.35, "r²SCAN": 0.77}, "level_above_valence_band_eV": {"HSE06": 0.56, "DD-r²SCAN": 0.48, "HISS": 0.76, "r²SCAN": 0.3}, "distance_between_the_minima_u½Å": {"HSE06": 1.19, "DD-r²SCAN": 1.17, "HISS": 1.3, "r²SCAN": 1.08}, "longest_move_of_an_atom_Å": {"HSE06": 0.12, "DD-r²SCAN": 0.09, "HISS": 0.09, "r²SCAN": 0.09}, "states": [{"charge": 2, "net_spin_μB": 0, "structure_in_HSE06": "One H lies between the sites, with 1 Si at 1.58 Å and 1 Ge at 1.67 Å. One Sb lies on a 4-fold site of Si, with 4 Ge at 2.59 to 2.62 Å and 1 H at 3.08 Å. Those two atoms are 3.08 Å apart. Of the host's other atoms, these have drawn apart: Ge–Si from 2.40 to 3.22 Å.", "relaxation_energy_eV": {"HSE06": 0.07, "DD-r²SCAN": 0.07, "HISS": 0.1, "r²SCAN": 0.06}, "phonon_energy_meV": {"HSE06": 20, "DD-r²SCAN": 21, "HISS": 23, "r²SCAN": 21}, "Huang_Rhys_factor": {"HSE06": 3.5, "DD-r²SCAN": 3.4, "HISS": 4.4, "r²SCAN": 2.9}}, {"charge": 1, "net_spin_μB": 1, "structure_in_HSE06": "One H lies between the sites, with 1 Si at 1.59 Å and 1 Ge at 1.73 Å. One Sb lies on a 4-fold site of Si, with 4 Ge at 2.57 to 2.62 Å and 1 H at 3.18 Å. Those two atoms are 3.18 Å apart. Of the host's other atoms, these have drawn apart: Ge–Si from 2.40 to 3.31 Å.", "relaxation_energy_eV": {"HSE06": 0.07, "DD-r²SCAN": 0.07, "HISS": 0.09, "r²SCAN": 0.06}, "phonon_energy_meV": {"HSE06": 21, "DD-r²SCAN": 21, "HISS": 20, "r²SCAN": 20}, "Huang_Rhys_factor": {"HSE06": 3.4, "DD-r²SCAN": 3.4, "HISS": 4.2, "r²SCAN": 2.8}}], "electron_capture": {"reaction": "Sb_Si–H_i(+2) + e⁻ → Sb_Si–H_i(+1)", "centre": "attractive", "energy_released_eV": {"HSE06": 0.53, "DD-r²SCAN": 0.61, "HISS": 0.59, "r²SCAN": 0.48}, "barrier_rests_on_an_extended_curve_in": "HSE06, DD-r²SCAN, HISS and r²SCAN", "barrier_on_the_curves_eV": {"HSE06": 0.71, "DD-r²SCAN": "1.1 to 1.7, by where the extension begins", "HISS": "1.0 to over 2.5, by where the extension begins", "r²SCAN": 0.8}, "Marcus's_barrier_eV": {"HSE06": 0.74, "DD-r²SCAN": 1.05, "HISS": 0.68, "r²SCAN": 0.74}, "emitted_light_eV": {"HSE06": 0.46, "DD-r²SCAN": 0.54, "HISS": 0.51, "r²SCAN": 0.42}, "its_width_at_0_K_eV": {"HSE06": 0.09, "DD-r²SCAN": 0.09, "HISS": 0.09, "r²SCAN": 0.08}, "absorbed_light_that_frees_the_carrier_eV": {"HSE06": 0.6, "DD-r²SCAN": 0.68, "HISS": 0.69, "r²SCAN": 0.54}, "doubts_on_the_cross_section": "In HSE06 the capture releases over three times its relaxation energy, where one vibration gives far too little, and other routes usually take over. An attractive centre often captures much faster through its hydrogen-like states.", "direct_multiphonon_cross_section_at_300_K_cm²": {"HSE06": 2e-20, "r²SCAN": 1.4e-20}, "in_HSE06": {"coupling_eV_per_u½Å": 0.034, "coupling_taken_at": "Sb_Si–H_i(+1)", "Sommerfeld_factor_at_300_K": 13.0, "coefficient_at_300_K_cm³_per_s": 4e-13, "cross_section_cm²": {"150 K": 6.2e-23, "450 K": 8.7e-19}, "its_activation_energy_near_300_K_eV": 0.24}}, "hole_capture": {"reaction": "Sb_Si–H_i(+1) + h⁺ → Sb_Si–H_i(+2)", "centre": "repulsive", "energy_released_eV": {"HSE06": 0.56, "DD-r²SCAN": 0.48, "HISS": 0.76, "r²SCAN": 0.3}, "barrier_on_the_curves_eV": {"HSE06": 1.14, "DD-r²SCAN": 0.65, "HISS": 1.1, "r²SCAN": 0.23}, "Marcus's_barrier_eV": {"HSE06": 0.86, "DD-r²SCAN": 0.61, "HISS": 1.18, "r²SCAN": 0.25}, "emitted_light_eV": {"HSE06": 0.49, "DD-r²SCAN": 0.41, "HISS": 0.66, "r²SCAN": 0.24}, "its_width_at_0_K_eV": {"HSE06": 0.09, "DD-r²SCAN": 0.09, "HISS": 0.11, "r²SCAN": 0.08}, "absorbed_light_that_frees_the_carrier_eV": {"HSE06": 0.63, "DD-r²SCAN": 0.55, "HISS": 0.84, "r²SCAN": 0.36}, "doubts_on_the_cross_section": "In HSE06 the capture releases over three times its relaxation energy, where one vibration gives far too little, and other routes usually take over.", "direct_multiphonon_cross_section_at_300_K_cm²": {"HSE06": "under 1e-24", "DD-r²SCAN": 2.9e-23, "HISS": "under 1e-24", "r²SCAN": 2e-19}, "in_HSE06": {"coupling_eV_per_u½Å": 0.0039, "coupling_taken_at": "Sb_Si–H_i(+2)", "Sommerfeld_factor_at_300_K": 0.082}}, "agreement_between_methods": {"the_level_lies": {"in the gap's upper half": "HSE06 and HISS", "in the gap's lower half": "DD-r²SCAN and r²SCAN"}, "the_lower_barrier_on_the_curves_is": {"the electron's": "HSE06", "the hole's": "r²SCAN"}, "the_electron's_capture_is": {"inverted": "HSE06, DD-r²SCAN, HISS and r²SCAN"}, "the_hole's_capture_is": {"inverted": "HSE06, DD-r²SCAN, HISS and r²SCAN"}, "range_of_λ_among_the_hybrids_as_percent_of_its_mean": 29}, "atoms_in_HSE06": {"orbital_that_takes_the_carrier": "By Löwdin's projections at x = 0.5 and one k-point, which can make like atoms differ, it has 32% on Ge1 (mostly p) and 26% on Si1 (mostly p), and 8% on the half of the atoms that is furthest from the defect.", "bonds_and_near_distances_that_change_most_Å_from_+2_to_+1": ["Ge1–H1 1.666 → 1.727", "Ge1–Si3 2.368 → 2.344", "Ge1–Si2 2.368 → 2.344", "Ge7–Si3 2.403 → 2.379", "Ge8–Si2 2.403 → 2.379", "Ge1–Sb1 2.594 → 2.571"], "columns": "atom | place at x = 0, in Å from the defect's middle | move to x = 1, in Å | moments at x = 0 and 1, in μB", "nearest_atoms": ["Sb1 | -1.07 -0.32 1.07 | 0.01 0.03 -0.01 | 0.00 0.02", "H1 | 1.07 0.32 -1.07 | 0.08 0.05 -0.07 | 0.00 0.03", "Si1 | 2.01 -0.52 -2.01 | 0.03 -0.05 -0.03 | 0.00 0.20", "Ge1 | 0.24 1.50 -0.24 | -0.01 0.02 0.01 | 0.00 0.24", "Ge2 | -2.55 1.24 2.55 | 0.01 -0.01 -0.01 | 0.00 0.01", "Ge3 | -2.51 -1.80 -0.53 | 0.02 0.01 0.01 | 0.00 0.01", "Ge4 | 0.53 -1.80 2.51 | -0.01 0.01 -0.02 | 0.00 0.01", "Ge5 | 0.37 -1.74 -3.24 | 0.02 -0.02 -0.01 | 0.00 0.02", "Ge6 | 3.24 -1.74 -0.37 | 0.01 -0.02 -0.02 | 0.00 0.02", "Si2 | -1.09 2.59 -1.87 | -0.01 0.01 0.04 | 0.00 0.03", "Si3 | 1.87 2.59 1.09 | -0.04 0.01 0.01 | 0.00 0.03", "Ge7 | 0.37 3.92 2.42 | 0.01 0.02 0.02 | 0.00 0.02", "Ge8 | -2.42 3.92 -0.37 | -0.02 0.02 -0.01 | 0.00 0.02"]}, "curves_in_HSE06": {"columns": "x | Q in u½Å | the cell's energy in eV above its own minimum, of Sb_Si–H_i(+2) | of Sb_Si–H_i(+1). Brackets mark a point that the curve leaves out, as one charge's electrons are changing their state there or before it, and a dash one that wasn't obtained.", "points": ["-6.60 | -7.84 | 2.563 | –", "-4.69 | -5.57 | 1.376 | –", "-2.99 | -3.55 | 0.586 | (0.904)", "-1.42 | -1.68 | 0.136 | (0.380)", "0.00 | 0.00 | 0.000 | 0.070", "0.25 | 0.30 | 0.004 | 0.040", "0.50 | 0.59 | 0.017 | 0.018", "0.75 | 0.89 | 0.039 | 0.005", "1.00 | 1.19 | 0.070 | 0.000", "2.39 | 2.84 | 0.410 | 0.146", "3.80 | 4.51 | 1.053 | 0.607", "5.23 | 6.21 | 2.009 | 1.399", "6.75 | 8.01 | 3.352 | 2.591"]}, "host_crystal": {"primitive_cell_Å": ["2.7734 -2.7734 0.0000", "-2.7734 0.0000 -2.7734", "2.7734 2.7734 0.0000"], "supercell_matrix": [[3, 6, 3], [3, 0, 3], [3, 0, -3]], "nearest_image_Å": 16.6, "means_over_directions_in_HSE06": {"optical_permittivity": 12.37, "static_permittivity": 12.4}, "masses_of_one_band_and_valley_in_HSE06": {"electron": {"density_of_states": 0.33, "harmonic_mean": 0.26}, "hole": {"density_of_states": 0.46, "harmonic_mean": 0.16}}}, "notes_on_the_results": {"notes_with_values_in_HSE06_unless_they_name_another_method": ["This Sb_Si–H_i(+1) lies 0.04 eV above the lowest that was found at that charge. The level between the two charges' lowest states is at 0.53 eV from the valence band's edge.", "Sb_Si–H_i(+1) is never the lowest charge (a negative U), by at least 0.46 eV: +2 and 0 are equal at 0.06 eV from the valence band's edge.", "In the search for starts this pair at +2 and +1 lay above its separated parts at every Fermi level, so there it isn't bound, and would last only while they can't move.", "In HISS the range of the electron's barrier includes an extension from a point at which two orbitals seem to mix, which tends to be too high."]}, "run_times": ["HSE06 relaxation and search for lower electronic states in our DFT code, 3 runs (217 atoms): 47 to 71 s each on one H100.", "HSE06 in our DFT code: both charges' relaxations, the points of both curves, and the searches for lower electronic states (217 atoms): 535 s on one H100.", "HSE06 relaxation of the perfect supercell, and band edges in the primitive cell, in our DFT code (216 atoms): 21 s on one H200.", "HSE06 electron–phonon couplings with the band edges in our DFT code (217 atoms): 655 s on one H100.", "DD-r²SCAN in our DFT code: both charges' relaxations, the points of both curves, and the searches for lower electronic states (217 atoms): 756 s on one H100.", "DD-r²SCAN relaxation of the perfect supercell, and band edges in the primitive cell, in our DFT code (216 atoms): 23 s on one H200.", "HISS in our DFT code: both charges' relaxations, the points of both curves, and the searches for lower electronic states (217 atoms): 684 s on one H100.", "HISS relaxation of the perfect supercell, and band edges in the primitive cell, in our DFT code (216 atoms): 36 s on one H200.", "r²SCAN in our DFT code: both charges' relaxations, the points of both curves, and the searches for lower electronic states (217 atoms): 2,992 s on 32 vCPUs (AMD EPYC).", "r²SCAN relaxation of the perfect supercell, and band edges in the primitive cell, in our DFT code (216 atoms): 63 s on 32 vCPUs (AMD EPYC)."]}